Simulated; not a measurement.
{"formula": "Ge", "crystal": "Ge", "space_group": "Fd-3m", "property": "how much a point defect lowers the lattice thermal conductivity", "of": {"defect": "Zn between the atoms", "charge": 0, "unpaired_electrons": 0, "masses_amu": {"Zn": 65.4}, "1e20_per_cm3_as_percent_of_the_atoms": 0.23}, "series": ["Defects between the atoms in Ge, at a charge of 0, as scatterers of heat", "Zn between the atoms in Ge, at each charge, as a scatterer of heat", "Zn between the atoms in different crystals, at a charge of 0, as a scatterer of heat"], "method": {"programs": "VASP 6.6.1 for the forces, phono3py 4.13 for three-phonon scattering and the Boltzmann equation, FourPhonon 1.3 for four-phonon scattering, and our own scripts for the sum over the three lowest branches, isotope scattering (by Tamura's formula), relaxations, force constants and T-matrix", "steps": ["The defect's spin and starting structure were taken from a separate search of ours in VASP, among several structures. By that search's energies in r²SCAN, set against HSE06's band edges, this is its stable charge for Fermi levels from 0.37 to 0.76 eV above the valence-band top, in a gap of 0.76 eV.", "It was relaxed in r²SCAN in supercells of 64 and 216 sites, and from r²SCAN's structure in HSE06 and in PBEsol in 64, each at that method's own lattice constants. Since one k-point can distort a defect in the small supercell, r²SCAN relaxed it there with 4 symmetric ones, and the force that one alone then leaves was taken out of the other two methods' relaxations. Its distances and stretching constants are given for the large supercell in r²SCAN, and for the small one in the other two.", "In each of those, force constants were calculated for the guest and its first neighbours, and for any far-moved or spin-bearing atoms and their neighbours, by moves of ±0.02 Å, with symmetry used for equivalent atoms. HSE06 and PBEsol take the change from the small supercell to the large one from r²SCAN. Further out, to about 11 Å, the change in the force constants comes from the defect's strain and the pure crystal's third-order constants.", "Each phonon's rate of scattering is the T-matrix's, which holds to all orders for one defect in an endless crystal (after Mingo and others, 2010). It's averaged over the defect's orientations, multiplied by the concentration, and added to the phonon's other rates. A rate that is given for a frequency is a weighted mean over the phonons within about 12% of it, each scaled to it as the fourth power (or within about 20% and as the square, for the pure crystal's). So near a sharp resonance it can be far from the rate at that very frequency. Mass and bonds interfere, so their separate parts don't add up to the whole. A resonance here is a frequency at which one scattering channel's phase shift rises through an odd multiple of π/2, where that channel scatters as strongly as it can. It may be sharp or very broad, and is counted only if the shift goes on by at least 0.1π before it falls back. The shifts are found with the crystal's spectrum smoothed over about 0.2% of its highest frequency, so a resonance that needs a sharper feature of that spectrum, such as a flat band's edge, isn't counted. In 200 tests on coarser grids of frequencies and wavevectors, 96% gave the same result within 3%. In the others the lowest resonance moved by up to 60%, or was found on only one grid.", "The pure crystal was relaxed in each method, at 0 K and with no thermal expansion. HSE06's was relaxed in r²SCAN with the hybrid's change in the forces and stress added, as found in a supercell of 64 atoms.", "Its harmonic force constants come from moving each atom by ±0.02 Å, in r²SCAN in a supercell of 216 atoms. HSE06's and PBEsol's are those, plus the method's own difference from r²SCAN in 64 atoms. Each supercell has one k-point, away from Γ, and a cutoff of 420 eV. The host's Ge has its d shell in the PAW core.", "Its third- and fourth-order constants were fitted to the forces in small, randomly shaken supercells, in r²SCAN and in PBEsol. HSE06 has no fit of its own. It takes r²SCAN's, with the third order multiplied by 1.01, the ratio of the two methods' cubic forces in one shaken supercell.", "The conductivity is the lattice's alone, with three-phonon, four-phonon and natural isotope scattering, and is a mean over directions unless one is named. Relaxation times were summed over a mesh of 29,791 wavevectors, except in the three lowest branches, which our own script summed over 6,000 distinct ones that crowd towards Γ. There the three- and four-phonon rates are interpolated, with the three-phonon ones near Γ calculated on meshes two and four times as fine. For longer waves than were calculated, both are taken to fall as the square of the frequency. What the full solution of the Boltzmann equation adds to the relaxation times' result was taken from a mesh of 9,261 wavevectors, and the tunnelling between branches was added."], "known_error": "This method missed our pass mark against measurements at 300 K. For 11 impurities that give few free carriers, r²SCAN's added thermal resistivity is typically off by a factor of 1.6, either way, where the mark was 1.5. The worst three are off by 2.5 to 3, and the conductivity itself typically by 22%. Of 21 pairs of their samples that differ clearly, 15 are in the right order. A twelfth impurity gave no result. No interstitial is in that check. The change in the force constants is cut off beyond the nearest atoms, in every method alike. Against r²SCAN's own forces for a frozen sound wave, on ten dopants, that put the bonds' part of the scattering off by about 10% in the middle of the acoustic band, and by a typical factor of 1.5 (2.7 at worst) at the lowest frequencies tested, either way. Against published calculations of 12 defects, r²SCAN's added resistivity is within 40% for nine. For three shallow dopants it's about two to four times smaller than theirs, which we haven't explained."}, "results": {"r²SCAN": {"mean_conductivity_at_300_K_W_per_m_K": {"pure": 57.9, "1e17 per cm³": 57.8, "1e18 per cm³": 56.9, "1e19 per cm³": 51.2, "1e20 per cm³": 33.8, "1e21 per cm³": 13.7}, "defects_per_cm3_that_lower_it_by": {"a tenth": 8.1e+18, "half": 1.7e+20}, "with_1e20_defects_per_cm3": {"fall_at_300_K_percent": 42, "added_thermal_resistivity_at_300_K_m_K_per_kW": 12, "conductivity_at_300_K_with_part_of_the_scattering_W_per_m_K": {"the change of the bonds alone, as if the guest had no mass": 38.1}, "other_conductivities_W_per_m_K": {"at 200 K": {"pure": 90.7, "with_defects": 46.8}, "at 400 K": {"pure": 42.4, "with_defects": 26.8}, "at 600 K": {"pure": 27.0, "with_defects": 19.0}, "with boundaries that limit free paths to 20 nm, at 300 K": {"pure": 8.64, "with_defects": 6.62}, "with boundaries that limit free paths to 100 nm, at 300 K": {"pure": 19.9, "with_defects": 12.2}, "with boundaries that limit free paths to 1000 nm, at 300 K": {"pure": 37.5, "with_defects": 19.9}}, "below_which_half_of_the_heat_is_carried_by_relaxation_times_at_300_K": {"frequency_THz": {"pure": 1.7}, "free_path_nm": {"pure": 270}}, "mean_scattering_rates_of_phonons_at_300_K_per_ns": {"0.5 THz": {"by_the_defects": 0.052, "by_their_bonds_alone": 0.04, "in_the_pure_crystal": 0.72}, "1 THz": {"by_the_defects": 1.2, "by_their_bonds_alone": 0.66, "in_the_pure_crystal": 3.2}, "1.5 THz": {"by_the_defects": 41, "by_their_bonds_alone": 6.7, "in_the_pure_crystal": 8.7}, "2 THz": {"by_the_defects": 79, "by_their_bonds_alone": 72, "in_the_pure_crystal": 21}, "3 THz": {"by_the_defects": 45, "by_their_bonds_alone": 33, "in_the_pure_crystal": 58}, "4 THz": {"by_the_defects": 81, "by_their_bonds_alone": 30, "in_the_pure_crystal": 55}}}, "lowest_resonance": {"frequency_THz": 1.7}, "the_guest's_neighbours": [{"to": "4 Ge", "distance_Å": 2.56, "stretching_constant_eV_per_Å2": 3.3}, {"to": "6 Ge", "distance_Å": 2.88, "stretching_constant_eV_per_Å2": 1.3}], "principal_stiffnesses_against_moving_that_atom_alone_eV_per_Å2": {"Zn": [4.8, 4.8, 4.8]}}, "HSE06": {"mean_conductivity_at_300_K_W_per_m_K": {"pure": 63.6, "1e17 per cm³": 63.5, "1e18 per cm³": 62.6, "1e19 per cm³": 56.7, "1e20 per cm³": 37.9, "1e21 per cm³": 15.6}, "defects_per_cm3_that_lower_it_by": {"a tenth": 8.8e+18, "half": 1.8e+20}, "with_1e20_defects_per_cm3": {"fall_at_300_K_percent": 40, "added_thermal_resistivity_at_300_K_m_K_per_kW": 11, "conductivity_at_300_K_with_part_of_the_scattering_W_per_m_K": {"the change of the bonds alone, as if the guest had no mass": 43.1}, "other_conductivities_W_per_m_K": {"at 200 K": {"pure": 99.6, "with_defects": 52.8}, "at 400 K": {"pure": 46.5, "with_defects": 29.9}, "at 600 K": {"pure": 29.7, "with_defects": 21.2}, "with boundaries that limit free paths to 20 nm, at 300 K": {"pure": 8.86, "with_defects": 6.82}, "with boundaries that limit free paths to 100 nm, at 300 K": {"pure": 20.7, "with_defects": 12.8}, "with boundaries that limit free paths to 1000 nm, at 300 K": {"pure": 39.8, "with_defects": 21.3}}, "below_which_half_of_the_heat_is_carried_by_relaxation_times_at_300_K": {"frequency_THz": {"pure": 1.7}, "free_path_nm": {"pure": 320}}, "mean_scattering_rates_of_phonons_at_300_K_per_ns": {"0.5 THz": {"by_the_defects": 0.043, "by_their_bonds_alone": 0.032, "in_the_pure_crystal": 0.64}, "1 THz": {"by_the_defects": 0.95, "by_their_bonds_alone": 0.51, "in_the_pure_crystal": 2.8}, "1.5 THz": {"by_the_defects": 20, "by_their_bonds_alone": 4.3, "in_the_pure_crystal": 8.0}, "2 THz": {"by_the_defects": 88, "by_their_bonds_alone": 62, "in_the_pure_crystal": 18}, "3 THz": {"by_the_defects": 44, "by_their_bonds_alone": 33, "in_the_pure_crystal": 58}, "4 THz": {"by_the_defects": 90, "by_their_bonds_alone": 27, "in_the_pure_crystal": 53}}}, "lowest_resonance": {"frequency_THz": 1.8}, "the_guest's_neighbours": [{"to": "4 Ge", "distance_Å": 2.57, "stretching_constant_eV_per_Å2": 3.4}, {"to": "6 Ge", "distance_Å": 2.87, "stretching_constant_eV_per_Å2": 1.5}], "principal_stiffnesses_against_moving_that_atom_alone_eV_per_Å2": {"Zn": [5.1, 5.1, 5.1]}}, "PBEsol": {"mean_conductivity_at_300_K_W_per_m_K": {"pure": 48.4, "1e17 per cm³": 48.4, "1e18 per cm³": 47.8, "1e19 per cm³": 43.7, "1e20 per cm³": 30.0, "1e21 per cm³": 12.7}, "defects_per_cm3_that_lower_it_by": {"a tenth": 1e+19, "half": 2.1e+20}, "with_1e20_defects_per_cm3": {"fall_at_300_K_percent": 38, "added_thermal_resistivity_at_300_K_m_K_per_kW": 13, "conductivity_at_300_K_with_part_of_the_scattering_W_per_m_K": {"the change of the bonds alone, as if the guest had no mass": 34.1}, "other_conductivities_W_per_m_K": {"at 200 K": {"pure": 77.1, "with_defects": 42.3}, "at 400 K": {"pure": 35.0, "with_defects": 23.5}, "at 600 K": {"pure": 21.8, "with_defects": 16.2}, "with boundaries that limit free paths to 20 nm, at 300 K": {"pure": 7.3, "with_defects": 5.8}, "with boundaries that limit free paths to 100 nm, at 300 K": {"pure": 16.0, "with_defects": 10.5}, "with boundaries that limit free paths to 1000 nm, at 300 K": {"pure": 30.3, "with_defects": 17.3}}, "below_which_half_of_the_heat_is_carried_by_relaxation_times_at_300_K": {"frequency_THz": {"pure": 1.4}, "free_path_nm": {"pure": 370}}, "mean_scattering_rates_of_phonons_at_300_K_per_ns": {"0.5 THz": {"by_the_defects": 0.072, "by_their_bonds_alone": 0.054, "in_the_pure_crystal": 0.77}, "1 THz": {"by_the_defects": 2.0, "by_their_bonds_alone": 0.91, "in_the_pure_crystal": 3.5}, "1.5 THz": {"by_the_defects": 110, "by_their_bonds_alone": 24, "in_the_pure_crystal": 12}, "2 THz": {"by_the_defects": 57, "by_their_bonds_alone": 42, "in_the_pure_crystal": 34}, "3 THz": {"by_the_defects": 41, "by_their_bonds_alone": 34, "in_the_pure_crystal": 80}, "4 THz": {"by_the_defects": 29, "by_their_bonds_alone": 51, "in_the_pure_crystal": 99}}}, "lowest_resonance": {"frequency_THz": 1.6}, "the_guest's_neighbours": [{"to": "4 Ge", "distance_Å": 2.58, "stretching_constant_eV_per_Å2": 3.0}, {"to": "6 Ge", "distance_Å": 2.88, "stretching_constant_eV_per_Å2": 1.2}], "principal_stiffnesses_against_moving_that_atom_alone_eV_per_Å2": {"Zn": [4.3, 4.3, 4.3]}}}, "agreement": "At 300 K, 1e20 of these defects per cm³ lower the mean conductivity by 42% in r²SCAN, 40% in HSE06 and 38% in PBEsol. So the methods agree closely on the added resistivity, whose largest value is 1.19 times the smallest. The lowest resonance is at 1.7 THz in r²SCAN, 1.8 THz in HSE06 and 1.6 THz in PBEsol.", "structure": {"host": {"cell_in_Å": {"r²SCAN": {"a": 5.68}, "HSE06": {"a": 5.675}, "PBEsol": {"a": 5.701}}, "sites_in_r²SCAN": [["Ge", "8a", 0.125, 0.125, 0.125]], "origin_choice": 2, "starting_structure": "a measured one from the Crystallography Open Database"}, "the_guest's_place_in_r²SCAN_as_fractions_of_the_cell": [0.875, 0.375, 0.875], "nearby_atoms_in_r²SCAN_in_Å_from_the_guest_with_x_along_a_and_y_in_the_plane_of_a_and_b": [["Zn", 0.0, 0.0, 0.0], ["Ge", 1.48, -1.48, 1.48], ["Ge", 1.48, 1.48, -1.48], ["Ge", -1.48, -1.48, -1.48], ["Ge", -1.48, 1.48, 1.48], ["Ge", 2.88, 0.0, 0.0], ["Ge", 0.0, 0.0, 2.88], ["Ge", 0.0, -2.88, 0.0], ["Ge", 0.0, 2.88, 0.0], ["Ge", 0.0, 0.0, -2.88], ["Ge", -2.88, 0.0, 0.0]]}, "notes": {"on all the methods": ["These values are for this defect alone, spread at random, with no clusters or precipitates. The higher concentrations may be far more than the crystal can dissolve.", "Spin–orbit coupling is left out.", "In r²SCAN, the added resistivity at 1e20 per cm³ changes by 2.1% without the finest mesh of wavevectors, by relaxation times.", "In the small supercell, one k-point leaves a force of up to 0.24 eV/Å in r²SCAN on the structure that was relaxed with several. So the defect feels its periodic images strongly there, and the other methods' differences from r²SCAN are less sure.", "The pure crystal's band gap closes, or nearly so, at Γ in PBEsol. The supercells' k-points avoid Γ, and have a gap.", "The pure crystal's own force constants and scattering rates were calculated once beforehand, in 178 core-hours, which the runs below leave out."], "on r²SCAN": ["Its highest filled level lies only 0.27 eV below the lowest empty one of that spin. The force constants are sensitive to that gap, and phonons may also scatter by exciting the electrons, which is left out.", "Left free, it lost some of the symmetry of r²SCAN's structure in the small supercell, but gained only 7 meV by that. The single k-point lacks that symmetry too and is the likely cause, so it was relaxed again with the symmetry held, and that is the structure used."], "on PBEsol": ["Its highest filled level lies only 0.30 eV below the lowest empty one of that spin. The force constants are sensitive to that gap, and phonons may also scatter by exciting the electrons, which is left out.", "Left free, it lost some of the symmetry of r²SCAN's structure in the small supercell, but gained only 2 meV by that. The single k-point lacks that symmetry too and is the likely cause, so it was relaxed again with the symmetry held, and that is the structure used."]}, "run_times": ["r²SCAN relaxation in VASP, 4 runs (65 to 217 atoms): 349 to 2,363 s each on 32 vCPUs (AMD EPYC, Intel Xeon).", "r²SCAN relaxation in VASP (65 atoms): 256 s on 16 vCPUs (AMD EPYC).", "r²SCAN force constants in VASP (65 atoms): 699 s on 16 vCPUs (Intel Xeon).", "the change in the force constants, and the supercell's stability, 4 runs: 1 to 2 s each on 4 vCPUs (AMD EPYC, Intel Xeon).", "r²SCAN force constants in VASP, 3 runs (217 atoms): 1,308 to 1,754 s each on 32 vCPUs (AMD EPYC, Intel Xeon).", "the T-matrix, and the Boltzmann equation in phono3py, 3 runs: 393 to 443 s each on 16 vCPUs (AMD EPYC).", "the scattering's phase shifts, for any resonances, 3 runs: 54 to 70 s each on 16 vCPUs (AMD EPYC).", "HSE06 relaxation in VASP (65 atoms): 391 s on 16 vCPUs (AMD EPYC).", "HSE06 force constants in VASP (65 atoms): 2,093 s on 16 vCPUs (AMD EPYC).", "PBEsol relaxation in VASP, 2 runs (65 atoms): 68 to 69 s each on 16 vCPUs (AMD EPYC, Intel Xeon).", "PBEsol force constants in VASP (65 atoms): 317 s on 16 vCPUs (AMD EPYC)."]}